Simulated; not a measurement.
{"formula": "Li2Ni3RhO8", "space_group": "C2/m", "property": "magnetic ordering temperature, exchange couplings and magnons", "method": {"name": "r²SCAN linear response, with a classical Monte Carlo", "program": "The DFT code and UppASD 6.0.2", "known_error": "On insulators it came within a fifth of the measured ordering temperature for 10 of 16 in our first test, but within a quarter for only 3 of 11 in a second, where it gave 0.5 to 5 times the measured one."}, "notes": ["These values belong to the calculated collinear order, which may well not be the real one, and another order would have others.", "The spins are turned slightly, with all the electrons free to relax, and the energy is mapped on E = −Σ J e·e over pairs of unit vectors, so a positive J favours parallel spins.", "The response is on a k-mesh of 350 points, with 292 empty bands and a smearing of 0.1 eV.", "The response leaves out the U with which the crystal was relaxed.", "The Curie–Weiss temperature is much rougher than an ordering temperature, and can have the wrong sign where couplings compete.", "An element's sites are numbered as they come in the structure.", "The remaining notes are on the crystal's structure and ground state.", "r²SCAN+U can choose the wrong magnetic order, or give one to a crystal that really has none.", "With a U, an order of the d orbitals can distort a crystal far more than it really does."], "caution": "The crystal's structure or ground state is in some doubt; see the notes after the results.", "values": {"neel_temperature_K": null}, "structure": {"cell": {"a": 10.064, "b": 5.642, "c": 5.915, "beta": 125.48}, "sites": [["Li", "4i", 0.3798, 0, 0.6195], ["Ni", "2a", 0, 0, 0], ["Ni", "4e", 0.25, 0.25, 0], ["Rh", "2c", 0, 0, 0.5], ["O", "4i", 0.2391, 0, 0.2021], ["O", "4i", 0.246, 0, 0.785], ["O", "8j", 0.0225, 0.2353, 0.7637]], "relaxed_in": "r²SCAN+U (U = 2.4 eV on Ni)", "starting_structure": "a calculated one, made by putting other elements into a structure from the Materials Project or the Crystallography Open Database and relaxing it with the learned potential PET-OMat"}, "ground_state": {"method": "r²SCAN+U", "program": "dft", "energy_above_hull_meV_per_atom": 16, "magnetic_order": "antiferromagnetic"}, "notes_on_the_results": {"notes": ["Since this calculation closes the gap, none of the figures below is given as a value.", "In this calculation it is a metal, although the ground state has a gap, so what follows are a metal's couplings and may be far from the insulator's. Its spins are Ni1 1.41 and Rh 0.43 μB, with what they induce around them.", "The chief couplings in meV, each with the first atom's number of such neighbours and how their spins lie: Ni1–Rh −25.0 (2 at 2.96 Å, opposed), −0.7 (4 at 4.97 Å, parallel); Ni1–Ni1 +2.5 (4 at 5.77 Å, opposed), −1.1 (4 at 5.81 Å, opposed), −2.8 (2 at 5.92 Å, parallel); Rh–Rh +4.5 (2 at 5.92 Å, parallel).", "All of one atom's couplings add up to: Ni1 +36.2, Rh +58.9 meV. In such a sum each counts as positive where it favours this order. The model fades them out between 7 and 14 Å, and each sum is of the faded ones, though the chief couplings are given whole. In the model, parallel spins lie 48 meV per spin above this order, with the structure held.", "Cooled in UppASD, the model ends in another collinear order, 6.2 meV per spin below this order. That gain is 20.6% of the cooled state's energy. In that state the Ni1–Rh pairs at 4.97 Å that are parallel in this order have a mean cosine of −1.00, and the Ni1–Ni1 pairs at 5.77 Å that are opposed in this order have a mean cosine of +1.00.", "In a classical Monte Carlo (UppASD) the cooled state orders at 107 K, against 232 K in mean field. That state isn't the collinear order that was calculated. Couplings from small turns may not hold so far from the calculated order, so they suggest only that turning some spins would lower it. Pairs with the small moments of Rh carry 83% of the couplings. Such moments change their size as they turn, which the model leaves out, so the temperatures are rough. The Curie–Weiss temperature is −113 K.", "The remaining notes are on the crystal's structure and ground state.", "The crystal's relaxation began in space group R-3m with 14 atoms in the primitive cell, and didn't keep that symmetry.", "Against the structure on which the magnetic orders were first compared, the lowest one's relaxation strains the crystal by up to 2.0% and shifts atoms by up to 0.11 Å.", "The crystal has moments on Rh, which has no U, and in our tests on such compounds so narrow a gap in r²SCAN+U was typically a seventh of HSE06's.", "The ground state leaves out spin–orbit coupling, which is strong on Rh, and can change or remove the moments, and with them the order and any gap."]}, "run_times": {"this_property": ["r²SCAN single point (28 atoms, 60 k-points, spin-polarised, light settings): 10 s on 16 vCPUs (AMD EPYC).", "r²SCAN single point with exchange couplings (28 atoms, 350 k-points, spin-polarised): 2.2 h on 32 vCPUs (Intel Xeon).", "UppASD, classical Heisenberg Monte Carlo temperature scan with the model's ground state (4 spins and 332 couplings per cell, supercells of some thousands of spins): 32 s on 16 vCPUs (AMD EPYC).", "Together these used 69 vCPU-hours."]}}